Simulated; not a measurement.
{"formula": "KSn(C2O4)F", "space_group": "P2_1/c", "property": "surface energy and band edges", "of": {"face": "(1 1 1)", "termination": "Sn, with half a plane of O at 0.44 Å, O at 0.66 Å, F at 0.74 Å and K at 1.04 Å beneath it as cut"}, "method": {"name": "r²SCAN+rVV10 on a slab, with HSE06 for the band edges that are marked so", "program": "dft", "known_error": "In our tests on ten faces, ionisation energies were on average 0.4 eV off in HSE06 and 0.8 in r²SCAN, and up to 1.1 and 1.7 too low (MgO), and seven faces' affinities 0.3 and 0.4 eV off on average, and up to 0.9 and 1.2; the surface energy is untested."}, "notes": ["Layers, chains or molecules can stay where the learned potential left them, with forces under the limit, so the outer atoms' moves are unsure.", "The cut isn't flat, but goes round some atoms.", "The slab is bare and stoichiometric. A learned potential (PET-OMat) chose its cut and starting positions, from which r²SCAN+rVV10 relaxed it, with its middle held. A reconstruction may have been missed.", "The values leave out spin–orbit coupling.", "The remaining notes are on the crystal's structure and ground state.", "The gap in r²SCAN+rVV10 is typically 20 to 30% too narrow, by our tests."], "structure": {"cell": {"a": 7.683, "b": 9.52, "c": 7.6, "beta": 112.05}, "sites": [["K", "4e", 0.1159, 0.3218, 0.416], ["Sn", "4e", 0.3512, 0.6839, 0.4534], ["C", "4e", 0.256, 0.517, 0.0513], ["C", "4e", 0.2929, 0.502, 0.8649], ["O", "4e", 0.2307, 0.0873, 0.6334], ["O", "4e", 0.2572, 0.6448, 0.1071], ["O", "4e", 0.3248, 0.1139, 0.3125], ["O", "4e", 0.2877, 0.6188, 0.7782], ["F", "4e", 0.0764, 0.627, 0.3664]], "relaxed_in": "r²SCAN+rVV10", "starting_structure": "a measured one from the Crystallography Open Database", "slab": {"atoms": 180, "thickness_A": 19.5, "surface_cell": {"a": 12.18, "b": 12.23, "gamma": 62.5}}}, "values": {"surface_energy_J_per_m2": 0.27, "ionisation_energy_eV": 5.79, "electron_affinity_eV": 2.96, "ionisation_energy_hse06_eV": 6.18, "electron_affinity_hse06_eV": 2.49, "gap_at_face_eV": 2.82, "tensile_surface_stress_averaged_over_directions_N_per_m": 0.2, "outer_atoms_move_out_from_slab_middle_A": {"Sn": 0.01}}, "ground_state": {"method": "r²SCAN+rVV10", "program": "dft", "energy_above_hull_meV_per_atom": 126, "magnetic_order": "none"}, "notes_on_the_results": {"notes": ["The cut breaks 4.5 K–F (2.80 to 2.93 Å), 4.5 K–O (2.75 to 2.95 Å) and 1.5 Sn–O (2.48 Å) bonds per nm², besides 1.5 Sn–O (2.76 Å) contacts, for the two new faces together.", "The remaining notes are on the crystal's structure and ground state.", "Its volume ends 7% smaller than in the measured structure from which it began. The calculation leaves out thermal and zero-point expansion."]}, "run_times": {"this_property": ["The learned potential PET-OMat, first guess at the structure, which DFT may not use (36 atoms): 12 s on 4 vCPUs (Intel Xeon).", "The learned potential PET-OMat, screening and relaxations of candidate slabs, 4 runs: from 5.5 min (at most 128 atoms, 1 face) to 13 min (at most 128 atoms, 12 faces) on 16 vCPUs, summing to 37 min.", "r²SCAN+rVV10 relaxation in a fixed cell, 7 runs (cell with vacuum): from 57 s (72 atoms, 6 k-points, 10 steps) to 3.1 min (180 atoms, 4 k-points, 7 steps) on 16 vCPUs (AMD EPYC), summing to 12 min.", "r²SCAN+rVV10 single point, 13 runs: from 10 s (36 atoms, 36 k-points) to 2.2 min (180 atoms, 6 k-points, cell with vacuum) on 16 vCPUs (AMD EPYC), summing to 8.6 min.", "r²SCAN+rVV10 single point with band energies, 4 runs: from 9 s (36 atoms, 20 k-points, bands at 1 k-point) to 5.9 min (180 atoms, 6 k-points, bands at 12 k-points, cell with vacuum) on 16 vCPUs (AMD EPYC), summing to 11 min.", "HSE06 single point with band energies (36 atoms, 20 k-points, bands at 3 k-points): 36 s on 16 vCPUs (AMD EPYC).", "HSE06 single point, 3 runs (cell with vacuum): from 53 s (108 atoms, 1 k-point) to 2.1 min (108 atoms, 2 k-points) on 16 vCPUs (AMD EPYC), summing to 4.8 min.", "Together these used 20 vCPU-hours.", "These runs were for 4 cuts of its faces together."]}}